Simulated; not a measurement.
{"formula": "Li6NBr3", "space_group": "Ibca", "property": "Bader charges", "method": {"name": "r²SCAN, with Bader's analysis of the density", "program": "our DFT code", "known_error": "In our tests on over 100 crystals, our DFT code's and VASP's mean charges of an element differed by 0.01 e in the median, and by about 0.3 e at most, in perchlorates, where our DFT code's match a calculation with all the electrons."}, "notes": ["A Bader charge is not an oxidation state: in a salt it's usually smaller, and in an alloy it also counts how the atoms share the space.", "Our own script averages the atoms' charges, and gives any maximum of the density on a bond between two like atoms of a non-metal or metalloid to those atoms.", "The remaining notes are on the crystal's structure and ground state.", "The gap in r²SCAN is typically 20 to 30% too narrow, by our tests."], "values": {"mean_charges_e": {"Li": 0.88, "N": -2.48, "Br": -0.94}, "mean_basin_volumes_Å3": {"Li": 3.8, "N": 33.6, "Br": 42.9}}, "structure": {"cell": {"a": 11.409, "b": 11.508, "c": 22.569}, "sites": [["Li", "16f", 0.0649, 0.1058, 0.0578], ["Li", "16f", 0.1066, 0.1114, 0.4646], ["Li", "16f", 0.1123, 0.0667, 0.9465], ["Li", "16f", 0.1358, 0.142, 0.2191], ["Li", "16f", 0.1462, 0.1792, 0.8067], ["Li", "16f", 0.1839, 0.1442, 0.6934], ["N", "8a", 0, 0, 0], ["N", "8b", 0.25, 0.25, 0.25], ["Br", "8c", 0.4713, 0, 0.25], ["Br", "8d", 0.25, 0.2306, 0], ["Br", "8e", 0, 0.25, 0.1368], ["Br", "8e", 0, 0.25, 0.3857], ["Br", "16f", 0.231, 0.0102, 0.127]], "relaxed_in": "r²SCAN", "starting_structure": "a calculated one from the Materials Project"}, "ground_state": {"method": "r²SCAN", "program": "our DFT code", "energy_above_hull_meV_per_atom": 8, "magnetic_order": "none"}, "run_times": {"this_property": ["Our DFT code, r²SCAN single point with Bader charges (80 atoms, 32 k-points): 42 s on 16 vCPUs (AMD EPYC)."]}}